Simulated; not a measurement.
{"formula": "Ni4Rh4Zn", "space_group": "I4/mmm", "property": "optical response and colour of a metal", "method": {"name": "r²SCAN", "program": "dft", "known_error": "In our tests on 21 metals, its reflectance near 633 nm missed the measured one by 4 percentage points in the median, but by 19 to 28 in copper, TiN and AuAl₂, and in an earlier test by 38 in VN."}, "notes": ["The spectrum is that of independent particles, without local fields or spin–orbit coupling. The free electrons' damping isn't calculated, but taken as 0.1 eV. The transitions between bands are smeared by 0.1 eV, and their lifetimes, which would smooth peaks and dips, are left out.", "A reflectance is a flat surface's at normal incidence, and the colour is that of its mirror reflection in daylight. They and ε are means over polarisations. The film is free-standing and has that mean ε, and the sunlight is AM1.5G. The sphere is far smaller than the wavelength, and a value for a range is a mean over photon energy.", "These are the figures of the magnetic order that is given, and can change much with that order. The plasma energy and colour can be far off if the moments are false.", "The lowest plasmon is taken as the first energy at which ε₁ rises through zero with an ε₂ under 2, or under 5 if that zero is sharp.", "The remaining notes are on the crystal's structure and ground state.", "r²SCAN can give a metal moments that are too large, or that the real one lacks, and can choose the wrong order."], "caution": "The crystal's structure or ground state is in some doubt; see the notes after the results.", "structure": {"cell": {"a": 7.851, "c": 3.658}, "sites": [["Ni", "8i", 0.3407, 0, 0], ["Rh", "8h", 0.3309, 0.3309, 0], ["Zn", "2a", 0, 0, 0]], "relaxed_in": "r²SCAN", "starting_structure": "a calculated one from the Alexandria database"}, "values": {"unscreened_plasma_energy_of_free_electrons_eV": 4.84, "polarisation_of_plasmon_and_onset": "none, as they are those of the mean ε", "lowest_plasmon_eV": null, "interband_onset_eV": null, "reflectance_percent": {"450 nm": 65, "550 nm": 68, "633 nm": 73, "650 nm": 73}, "permittivity_at_633_nm": {"ε1": -19, "ε2": 28}, "interband_ε2": {"0.5 eV": 84, "0.75 eV": 70, "1 eV": 63, "1.25 eV": 55, "1.5 eV": 47, "2 eV": 26, "3 eV": 15, "5 eV": 5.9}, "plasmonic_quality_−ε1/ε2_at_633_nm": 0.66, "colour_CIELAB": {"L*": 86, "a*": 3, "b*": 3, "C*": 4}, "sunlight_absorbed_by_an_opaque_piece_percent": 29, "daylight_through_a_10_nm_film_percent": 17, "width_of_hyperbolic_range_eV": 0.0, "absorption_of_a_small_sphere_in_water_um2_per_um3": {"400 to 700 nm": 12, "700 to 1350 nm": 2.7}, "mean_interband_ε2_from_800_to_2500_nm": 62}, "ground_state": {"method": "r²SCAN", "program": "dft", "energy_above_hull_meV_per_atom": 55, "magnetic_order": "ferromagnetic"}, "notes_on_the_results": {"notes": ["The mean ε₁ first rises through zero at 8.60 eV, but with an ε₂ of 2.9 that is too damped to count as a plasmon. With such a loss a zero counts only if its width is under a fifth of its energy, and this one's width is more than that energy. The mean ε has no plasmon up to 24 eV.", "The mean ε₂ of the transitions between bands is already over 1 at 0.3 eV, the lowest energy that is looked at, so no onset is given.", "At 633 nm, depending on the polarisation, it reflects 72% across c and 75% along c, a contrast of 4 points by the unrounded values.", "The absorption of a small sphere of it in water has no strong, clear peak between 0.5 and 5 eV, but rises to 91 μm² per μm³ by 5 eV. The sphere's plasmon needs ε₁ near −3.5 and a small ε₂.", "The remaining notes are on the crystal's structure and ground state.", "The ground state leaves out spin–orbit coupling, which is strong on Rh, and can change or remove the moments, and with them the order and any gap."]}, "run_times": {"this_property": ["r²SCAN single point with independent-particle optics (9 atoms, 1,029 k-points, 159 bands, k·p interpolation between the k-points, spin-polarised): 92 s on 16 vCPUs (AMD EPYC)."]}}